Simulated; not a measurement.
{"formula": "LiCa2Fe2N3", "space_group": "C2/c", "property": "relaxed structure and formation energy", "method": {"name": "r²SCAN", "program": "dft", "known_error": "On compounds other than oxides and halides in our tests, it missed measured formation enthalpies by 0.06 eV per atom and volumes by 1.6% on average. Its competing phases and elements may have used any of our builds. Put on one zero, their energies agreed within 0.13 meV per atom in nine of ten, but about one magnetic run in fifty ended in another state."}, "notes": ["A learned potential took the relaxation's first steps, and DFT finished it. No distortion of lower symmetry was looked for, except any that an order of spins or orbitals brings, so the crystal may be unstable against one.", "The hull is built from a list of measured and predicted phases of these elements, in the same method. Most of those were relaxed by a learned potential and then loosely by DFT, which in a few left the potential's cell as it was.", "In our tests the cohesive energies of 22 transition metals missed by 0.4 eV per atom on average, and a compound carries its elements' errors in proportion.", "A label such as N1 counts that element's sites, in the structure's order.", "Our list of phases has no other structure of this formula, so none was compared.", "r²SCAN can choose the wrong magnetic order, or give one to a crystal that really has none."], "caution": "Some of these results are doubtful; see the notes after them.", "values": {"formation_energy_eV_per_atom": -0.759, "energy_above_hull_meV_per_atom": 0, "cohesive_energy_eV_per_atom": 4.44, "band_gap_eV": 0.69, "gap_is_direct": false, "least_direct_gap_eV": 0.86, "density_g_per_cm3": 3.67, "volume_Å3_per_atom": 13.61, "magnetic_order": "antiferromagnetic", "kind_of_order_is_decided_in_this_method": true, "net_moment_μB_per_formula_unit": 0.0, "dimensions_of_bonding": 3, "is_polar": false, "nearest_neighbours_Å": {"Fe–N": 1.85, "Li–N": 1.97, "Ca–N": 2.41}, "neighbours": {"Li": "2 N at 1.97 Å (147° apart)", "Ca": "5 N at 2.41 to 2.64 Å", "Fe": "3 N (1 at 1.85, 1 at 1.87 and 1 at 1.92 Å), 2 Fe at 2.37 and 2.50 Å and 1 Li at 2.46 Å", "N1": "2 Fe at 1.85 Å (85° apart) and 4 Ca (2 at 2.47 and 2 at 2.64 Å)", "N2": "2 Fe at 1.87 and 1.92 Å, 1 Li at 1.97 Å and 3 Ca (1 at 2.41, 1 at 2.53 and 1 at 2.59 Å)"}, "shortest_distances_of_other_pairs_Å": {"Ca–Fe": 3.03, "Li–Ca": 3.09, "Ca–Ca": 3.45}, "lowest_mixture_of_other_formulas": [{"formula": "Ca2FeN2", "space_group": "C2/m", "share_of_atoms": 0.469, "formation_energy_eV_per_atom": -0.897, "structure_is_from": "the Materials Project"}, {"formula": "Li3FeN2", "space_group": "Ibam", "share_of_atoms": 0.25, "formation_energy_eV_per_atom": -0.563, "structure_is_from": "the Materials Project"}, {"formula": "Ca3Fe3N5", "space_group": "P-1", "share_of_atoms": 0.229, "formation_energy_eV_per_atom": -0.728, "structure_is_from": "the Materials Project"}, {"formula": "Fe", "share_of_atoms": 0.052}], "energy_above_that_mixture_meV_per_atom": -31}, "structure": {"cell": {"a": 6.281, "b": 10.994, "c": 6.323, "beta": 94.3}, "sites": [["Li", "4e", 0, 0.1841, 0.25], ["Ca", "8f", 0.2436, 0.0624, 0.9006], ["Fe", "8f", 0.1267, 0.2973, 0.6069], ["N", "4e", 0, 0.5782, 0.25], ["N", "8f", 0.1378, 0.1335, 0.527]], "relaxed_in": "r²SCAN", "before_relaxation": {"source": "a calculated one from the Open Quantum Materials Database", "space_group": "C2/c", "cell": {"a": 6.211, "b": 10.739, "c": 6.285, "beta": 93.15}, "sites": [["Li", "4e", 0, 0.1913, 0.25], ["Ca", "8f", 0.2468, 0.0679, 0.9017], ["Fe", "8f", 0.1286, 0.2979, 0.6032], ["N", "4e", 0, 0.5778, 0.25], ["N", "8f", 0.1379, 0.1339, 0.5256]]}}, "notes_on_the_results": {"notes": ["Through its 5 N, Ca shares edges with 5 Ca and 1 Fe, and corners with 2 Ca (Ca–N–Ca 103 to 172°) and 8 Fe. Through its 3 N, Fe shares edges with 1 Ca and 1 Fe, and corners with 8 Ca and 1 Fe (Fe–N–Fe 85°). That count leaves out Li.", "The formation energy is relative to bcc Li, fcc Ca, ferromagnetic bcc Fe and N₂ molecules.", "The relaxed crystal is itself among the listed phases, one from OQMD.", "The band gap is indirect, from Γ to a point near k = (0.27, 1, −0.46). The least direct gap lies at a point near k = (0.43, 0, −0.44). Here k is in the reciprocal axes of the conventional cell.", "Without a U, the gap in r²SCAN of a compound with moments on an open d shell can be several times too narrow."]}, "run_times": {"relaxation_and_ground_state": ["The learned potential PET-OMat, first guess at the structure, which DFT may not use (16 atoms): 12 s on 4 vCPUs (AMD EPYC).", "r²SCAN single point, 3 runs (16 atoms, 45 k-points, spin-polarised): 23 to 31 s each on 4 vCPUs (Intel Xeon), summing to 84 s.", "r²SCAN single point, 34 runs: from 10 s (16 atoms, 180 k-points, light settings) to 91 s (32 atoms, 96 k-points, spin-polarised) on 16 vCPUs, summing to 16 min.", "r²SCAN relaxation, 6 runs (spin-polarised): from 29 s (16 atoms, 90 k-points, 6 steps) to 1.7 min (16 atoms, 192 k-points, 12 steps) on 16 vCPUs (Intel Xeon), summing to 6.1 min.", "r²SCAN single point with band energies, 3 runs (16 atoms, 192 k-points, spin-polarised): from 40 s (bands at 11 k-points) to 81 s (bands at 194 k-points) on 16 vCPUs (Intel Xeon), summing to 2.8 min.", "Together these used 6.8 vCPU-hours."]}}